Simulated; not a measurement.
{"formula": "Tb2GeNbN5", "space_group": "Cmc2_1", "property": "refractive index and optical absorption", "method": {"name": "r²SCAN by independent particles, moved to HSE06's gap, without excitons, local fields, phonons or spin–orbit coupling", "program": "our DFT code", "known_error": "We have no test with 4f electrons held in the core, and in our tests on 54 other crystals with direct gaps over 1.2 eV, it missed the refractive index measured below the gap by 3% on average."}, "notes": ["The 4f electrons of Tb are held in the core, so every transition from or to them is missing, and the real crystal can absorb light below these onsets.", "The onsets share the error of HSE06's gap. In our tests on six semiconductors with 4f electrons in the core, HSE06's gap was narrower than the measured one, mostly an edge of absorption, by 0.35 eV on average and by up to 0.6.", "Coordinates of k are in the reciprocal axes of the conventional cell.", "The remaining notes are on the crystal's structure and ground state.", "Tb is calculated as trivalent, with its 4f electrons held in the core, so their moment and levels are left out. Its PAW file is pslibrary's, regenerated with an added f projector that was set by agreement with VASP."], "caution": "Some of these results are doubtful; see the notes after them.", "structure": {"cell": {"a": 3.169, "b": 13.67, "c": 10.101}, "sites": [["Tb", "4a", 0, 0.117, 0], ["Tb", "4a", 0, 0.1298, 0.4297], ["Ge", "4a", 0, 0.4915, 0.237], ["Nb", "4a", 0, 0.2251, 0.7067], ["N", "4a", 0, 0.0557, 0.6629], ["N", "4a", 0, 0.2859, 0.0691], ["N", "4a", 0, 0.2976, 0.3422], ["N", "4a", 0, 0.3695, 0.7038], ["N", "4a", 0, 0.4996, 0.4193]], "relaxed_in": "r²SCAN", "starting_structure": "a calculated one from the Alexandria database"}, "values": {"refractive_index_at_long_wavelengths": 2.95, "electronic_permittivity": 8.72, "refractive_index_at_589_nm": 3.21, "refractive_index_at_589_nm_by_polarisation": {"along a": 3.37, "along b": 3.13, "along c": 3.13}, "birefringence_at_long_wavelengths": 0.32, "birefringence_at_589_nm": 0.236, "abbe_number": null, "onset_of_direct_absorption_at_1_per_μm_eV": 1.5, "onset_above_band_gap_eV": 0.46, "onset_of_direct_absorption_at_10_per_μm_eV": 2.38, "direct_absorption_at_589_nm_per_μm": 7.1, "efficiency_of_an_ideal_solar_cell_0.5_μm_thick_by_direct_absorption_percent": 21.1}, "ground_state": {"method": "r²SCAN", "program": "our DFT code", "energy_above_hull_meV_per_atom": 0, "magnetic_order_without_4f_moments": "none"}, "notes_on_the_results": {"notes": ["Every transition is moved up by 0.50 eV, which makes the least direct gap 1.32 eV, as in HSE06. The band gap in HSE06 is 1.04 eV, and without phonons nothing is absorbed between the two.", "The transition across r²SCAN's least direct gap, at a point near k = (0, 0.5, 0), is weak: its Kane energy 2|p|²/m is 0.01 eV, as a mean over polarisations (0.00 along a, 0.01 along b and 0.03 along c). The first transition at that point whose mean Kane energy is 1 eV or more lies 1.26 eV higher.", "Some polarisation reaches 1 per μm at 1.46 eV, and at 1.57 eV all of them do, a spread of 0.11 eV. By axis, it is first reached at 1.50 eV along a, 1.57 eV along b and 1.46 eV along c.", "Up to 8 eV, the mean ε₂, smoothed by 0.1 eV, has a peak of 7.2 at 4.1 eV.", "Light of 589 nm lies above the direct gap, so the index there is the real part of a complex one, which we haven't tested and which can change fast with the wavelength. The mean index rises by 0.0333 from 656 to 486 nm, for an Abbe number of 66.5, which doesn't count, since the crystal absorbs at or near those wavelengths.", "Sunlight (AM1.5G) offers 46.2 mA/cm² above the band gap of 1.04 eV, of which a film 500 nm thick on a mirror, with no reflection at its front, absorbs 31.1 by direct transitions. With only the radiative loss of a perfect absorber with that gap, a film's efficiency would be 21.1%.", "The remaining notes are on the crystal's structure and ground state.", "At its size, the gap in r²SCAN is typically 20 to 40% too narrow, by our tests, and can be under half the real one."]}, "run_times": {"this_property": ["Our DFT code, HSE06 single point with band energies (18 atoms, 80 k-points, bands at 1 k-point): 1.7 min on 16 vCPUs (AMD EPYC).", "Our DFT code, HSE06 single point (18 atoms, 80 k-points): 4.4 min on 16 vCPUs (Intel Xeon).", "Our DFT code, r²SCAN single point with independent-particle optics (18 atoms, 180 k-points, 90-point k-mesh for the optics, 154 bands, k·p interpolation between the k-points): 4.0 min on 4 vCPUs (Intel Xeon).", "Our DFT code, r²SCAN single point with independent-particle optics (18 atoms, 180 k-points, 1 k-point for the optics, 53 empty bands): 2.4 min on 4 vCPUs (Intel Xeon).", "Together these used 2.1 vCPU-hours."]}}